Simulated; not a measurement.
{"formula": "CaMo6Se4S4", "space_group": "P1", "property": "electric field gradients and quadrupole couplings", "method": {"name": "r²SCAN", "program": "dft", "known_error": "In our tests on 74 crystals, 83 quadrupole couplings of various elements lay typically 10% from the measured ones, and within 25% four times in five, though small ones can be far off."}, "notes": ["The gradients are for atoms at rest. Vzz is the tensor's principal value of largest size. A coupling is the size of eQVzz/h, for the isotope's tabulated quadrupole moment Q (Stone, IAEA, INDC(NDS)-0833, 2021). A site's number counts its element's sites in the structure's order."], "caution": "Some of these results are doubtful; see the notes after them.", "values": {"sites": {"Ca": {"Vzz_1e21_V_per_m2": -3.4, "asymmetry": 0.29, "isotope": "43Ca", "quadrupole_coupling_size_MHz": 3.35, "highest_NQR_line_MHz": 0.712}, "Mo1": {"Vzz_1e21_V_per_m2": -2.48, "asymmetry": 0.98, "isotope": "95Mo", "quadrupole_coupling_size_MHz": 1.32, "highest_NQR_line_MHz": 0.35}, "Mo2": {"Vzz_1e21_V_per_m2": -3.07, "asymmetry": 0.5, "isotope": "95Mo", "quadrupole_coupling_size_MHz": 1.63, "highest_NQR_line_MHz": 0.468}, "Mo3": {"Vzz_1e21_V_per_m2": 6.08, "asymmetry": 0.67, "isotope": "95Mo", "quadrupole_coupling_size_MHz": 3.23, "highest_NQR_line_MHz": 0.903}, "Mo4": {"Vzz_1e21_V_per_m2": 4.68, "asymmetry": 0.13, "isotope": "95Mo", "quadrupole_coupling_size_MHz": 2.49, "highest_NQR_line_MHz": 0.745}, "Mo5": {"Vzz_1e21_V_per_m2": -3.99, "asymmetry": 0.6, "isotope": "95Mo", "quadrupole_coupling_size_MHz": 2.12, "highest_NQR_line_MHz": 0.6}, "Mo6": {"Vzz_1e21_V_per_m2": 5.12, "asymmetry": 0.41, "isotope": "95Mo", "quadrupole_coupling_size_MHz": 2.72, "highest_NQR_line_MHz": 0.792}, "Se1": {"Vzz_1e21_V_per_m2": -9.24, "asymmetry": 0.77}, "Se2": {"Vzz_1e21_V_per_m2": -8.6, "asymmetry": 0.46}, "Se3": {"Vzz_1e21_V_per_m2": -9.0, "asymmetry": 0.67}, "Se4": {"Vzz_1e21_V_per_m2": -6.21, "asymmetry": 0.77}, "S1": {"Vzz_1e21_V_per_m2": 2.92, "asymmetry": 0.61, "Vzz_axis": "at 49° to its shortest bond (to Mo)", "isotope": "33S", "quadrupole_coupling_size_MHz": 4.9, "highest_NQR_line_MHz": 2.6}, "S2": {"Vzz_1e21_V_per_m2": 1.61, "asymmetry": 0.7, "Vzz_axis": "at 90° to its shortest bond (to Mo)", "isotope": "33S", "quadrupole_coupling_size_MHz": 2.69, "highest_NQR_line_MHz": 1.45}, "S3": {"Vzz_1e21_V_per_m2": -3.51, "asymmetry": 0.8, "Vzz_axis": "at 54° to its shortest bond (to Mo)", "isotope": "33S", "quadrupole_coupling_size_MHz": 5.89, "highest_NQR_line_MHz": 3.24}, "S4": {"Vzz_1e21_V_per_m2": 2.29, "asymmetry": 0.47, "Vzz_axis": "at 86° to its shortest bond (to Mo)", "isotope": "33S", "quadrupole_coupling_size_MHz": 3.84, "highest_NQR_line_MHz": 1.99}}}, "structure": {"cell": {"a": 6.731, "b": 6.695, "c": 6.679, "alpha": 90.26, "beta": 89.74, "gamma": 91.67}, "sites": [["Ca", "1a", 0, 0, 0], ["Mo", "1a", 0.2127, 0.4179, 0.5752], ["Mo", "1a", 0.4005, 0.5562, 0.2602], ["Mo", "1a", 0.4217, 0.7706, 0.5978], ["Mo", "1a", 0.5308, 0.2359, 0.4354], ["Mo", "1a", 0.5535, 0.4489, 0.7747], ["Mo", "1a", 0.7495, 0.5875, 0.4619], ["Se", "1a", 0.2246, 0.6245, 0.8996], ["Se", "1a", 0.6151, 0.8828, 0.2665], ["Se", "1a", 0.7313, 0.3835, 0.1365], ["Se", "1a", 0.8514, 0.2546, 0.6384], ["S", "1a", 0.113, 0.7282, 0.4046], ["S", "1a", 0.2199, 0.2338, 0.2663], ["S", "1a", 0.3523, 0.1305, 0.7479], ["S", "1a", 0.732, 0.7733, 0.7676]], "relaxed_in": "r²SCAN", "starting_structure": "a guess, made by putting other elements into another crystal's structure, and relaxing or resizing it with learned potentials"}, "ground_state": {"method": "r²SCAN", "program": "dft", "energy_above_hull_meV_per_atom": 0, "magnetic_order": "none"}, "notes_on_the_results": {"notes": ["By Löwdin's projections, S1's p orbital along the axis of Vzz holds 1.47 electrons, and the two across it 1.55 each on average; S3's p orbital along the axis of Vzz holds 1.58 electrons, and the two across it 1.51 each on average; S4's p orbital along the axis of Vzz holds 1.48 electrons, and the two across it 1.53 each on average. These counts move charge from anions to cations, so they compare only between sites with like neighbours, and to about 0.03 electron. In our tests an imbalance of under 0.2 electron followed the gradient poorly.", "At Ca, Mo1, Mo2, Mo3, Mo4, Mo5, Mo6, Se1, Se2, Se3 and Se4, a coarser mesh of k-points may change the gradient by up to a quarter, or by 0.04 × 10²¹ V/m² where it is small.", "Where the asymmetry is near 1, Vzz's sign and axis say little."]}, "run_times": {"this_property": ["r²SCAN single point with electric field gradients, 2 runs (15 atoms): 47 s (288 k-points) and 88 s (640 k-points) on 16 vCPUs (AMD EPYC).", "r²SCAN single point (15 atoms, 288 k-points): 55 s on 16 vCPUs (AMD EPYC).", "Together these used 51 vCPU-minutes."]}}